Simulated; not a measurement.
{"formula": "Cu2Mn2O7", "space_group": "Fdd2", "property": "relaxed structure and formation energy", "method": {"name": "r²SCAN+U (U = 1.7 eV on Mn)", "program": "dft", "known_error": "On oxides and halides with a U in our tests, it missed measured formation enthalpies by 0.03 eV per atom and volumes by 1% on average. Its competing phases and elements may have used any of our builds. Put on one zero, their energies agreed within 0.13 meV per atom in nine of ten, but about one magnetic run in fifty ended in another state."}, "notes": ["The hull is built from a list of measured and predicted phases of these elements, in the same method. Most of those were relaxed by a learned potential and then loosely by DFT, which in a few left the potential's cell as it was.", "The energies of the metals with a U, and of O₂, F₂ and Cl₂, each have a shift that is fitted to measured formation enthalpies.", "A label such as O1 counts that element's sites, in the structure's order.", "The formation energy is relative to fcc Cu, Mn's fitted energy and O₂'s fitted energy.", "r²SCAN binds monovalent Cu in oxides too weakly against divalent Cu and the metal, by about 0.1 eV for each Cu atom in our test against measurement. So it makes Cu₂O unstable against CuO and Cu, though the real one is stable.", "r²SCAN+U can choose the wrong magnetic order, or give one to a crystal that really has none."], "caution": "Some of these results are doubtful; see the notes after them.", "structure": {"cell": {"a": 8.012, "b": 20.019, "c": 6.43}, "sites": [["Cu", "16b", 0.0998, 0.0816, 0], ["Mn", "16b", 0.0999, 0.3027, 0.74], ["O", "8a", 0, 0, 0.3802], ["O", "16b", 0.0685, 0.2436, 0.2701], ["O", "16b", 0.0871, 0.3561, 0.5293], ["O", "16b", 0.0667, 0.0869, 0.7039]], "relaxed_in": "r²SCAN+U (U = 1.7 eV on Mn)", "before_relaxation": {"source": "a guess, made by putting other elements into another crystal's structure, and relaxing or resizing it with learned potentials", "space_group": "Fdd2", "cell": {"a": 8.494, "b": 19.964, "c": 6.301}, "sites": [["Cu", "16b", 0.116, 0.0863, 0], ["Mn", "16b", 0.1019, 0.2992, 0.7358], ["O", "8a", 0, 0, 0.3735], ["O", "16b", 0.0533, 0.2486, 0.2755], ["O", "16b", 0.0678, 0.3558, 0.5348], ["O", "16b", 0.0747, 0.0872, 0.7014]]}}, "values": {"formation_energy_eV_per_atom": -1.09, "energy_above_hull_meV_per_atom": 231, "band_gap_eV": 0.5, "gap_is_direct": false, "least_direct_gap_eV": 0.6, "density_g_per_cm3": 4.5, "volume_Å3_per_atom": 11.72, "magnetic_order": "ferrimagnetic", "kind_of_order_is_decided_in_this_method": true, "net_moment_μB_per_formula_unit": 2.0, "dimensions_of_bonding": 3, "is_polar": true, "nearest_neighbours_Å": {"Mn–O": 1.65, "Cu–O": 1.88}, "neighbours": {"Cu": "6 O (4 at 1.88 to 1.96, 1 at 2.40 and 1 at 2.71 Å) [1 more O at 3.05 Å]", "Mn": "4 O at 1.65 to 1.75 Å [MnO₄ tetrahedron, angles 96 to 117°]", "O1": "2 Mn at 1.75 Å (132° apart)", "O2": "1 Mn at 1.65 Å and 2 Cu at 1.88 and 2.71 Å", "O3": "1 Mn at 1.73 Å and 2 Cu at 1.93 and 1.96 Å", "O4": "1 Mn at 1.68 Å and 2 Cu at 1.93 and 2.40 Å"}, "shortest_distances_of_other_pairs_Å": {"Cu–Cu": 3.1, "Mn–Mn": 3.2, "Cu–Mn": 3.21}, "lowest_mixture_of_other_formulas": [{"formula": "MnO2", "space_group": "P4_2/mnm", "share_of_atoms": 0.545, "formation_energy_eV_per_atom": -1.836, "structure_is_from": "the Materials Project"}, {"formula": "Cu3O4", "space_group": "P2_1/c", "share_of_atoms": 0.424, "formation_energy_eV_per_atom": -0.753, "structure_is_by_analogy": true}, {"formula": "O2", "share_of_atoms": 0.03}], "energy_above_that_mixture_meV_per_atom": 231}, "notes_on_the_results": {"notes": ["DFT reaches this structure both by itself and after a learned potential has taken the relaxation's first steps. No distortion of lower symmetry was looked for, except any that an order of spins or orbitals brings, so the crystal may be unstable against one.", "Through its 6 O, Cu shares edges with 3 Cu, and corners with 6 Mn. Through its 4 O, Mn shares corners with 6 Cu and 1 Mn (Mn–O–Mn 132°).", "Another structure of this formula, one built by analogy with a form of Cu₂V₂O₇, in space group C2/c, lies 2 meV per atom above the crystal, which counts as a tie, and its volume is about 5% larger.", "Occupations of the d shells' natural orbitals, out of 1 for each spin, with U = 1.7 eV on Mn: Mn, majority 0.97, 0.96, 0.55, 0.52, 0.48 and minority 0.38 × 2, 0.34, 0.26, 0.23.", "The electrons with a U may settle in several states, and this is the lowest that a search found in this cell.", "The band gap is indirect, from a point near k = (0.49, 0, 0.29) to a point near k = (0, 0, 0.69). Both edges of the gap belong to the majority spin. The least direct gap within one spin lies at a point near k = (0.5, 0.83, 0.39). Here k is in the reciprocal axes of the conventional cell.", "The crystal has moments on Cu, which has no U, and in our tests on such compounds the gap in r²SCAN+U was typically a third of HSE06's."]}, "run_times": {"relaxation_and_ground_state": ["The learned potential PET-OMat, first guess at the structure, which DFT may not use (22 atoms): 21 s on 4 vCPUs (AMD EPYC).", "r²SCAN+U single point, 5 runs (22 atoms): from 17 s (25 k-points, spin-polarised, light settings) to 37 s (48 k-points, spin-polarised) on 4 vCPUs (AMD EPYC), summing to 2.5 min.", "r²SCAN+U single point, 43 runs (spin-polarised): from 14 s (22 atoms, 96 k-points, light settings) to 52 s (44 atoms, 72 k-points) on 16 vCPUs, summing to 18 min.", "r²SCAN+U search for the lowest filling of the orbitals, 3 runs (22 atoms, 15 k-points, spin-polarised, light settings): 38 to 70 s each on 4 vCPUs (AMD EPYC), summing to 2.8 min.", "r²SCAN+U single point, 8 runs (22 atoms, 48 k-points, spin-polarised): 1.8 to 2.2 min each on 4 vCPUs (AMD EPYC), summing to 16 min.", "r²SCAN+U single point, 8 runs (22 atoms, 96 k-points, spin-polarised, light settings): 53 s to 1.7 min each on 16 vCPUs (AMD EPYC), summing to 10 min.", "r²SCAN+U relaxation, 3 runs (spin-polarised): from 36 s (22 atoms, 48 k-points, 7 steps) to 2.5 min (44 atoms, 48 k-points, 8 steps) on 16 vCPUs (AMD EPYC), summing to 3.8 min.", "r²SCAN+U single point with band energies, 3 runs (22 atoms, 144 k-points, spin-polarised): from 34 s (bands at 15 k-points) to 68 s (bands at 111 k-points) on 16 vCPUs (AMD EPYC), summing to 2.4 min.", "Together these used 11 vCPU-hours."]}}